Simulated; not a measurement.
{"formula": "BaAg2Zn3", "space_group": "P6/mmm", "property": "orbital make-up of the electronic states", "method": {"name": "r²SCAN, with Löwdin's projections of the states", "program": "our DFT code", "known_error": "In our tests on 61 crystals, our DFT code and VASP agreed within 0.05 eV on a centre and 1 point on a share nine times in ten, but another choice of orbitals often changes a share by 10 to 60% of itself, and typically moves a centre by 0.1 eV, or by 0.3 for an early metal's d and 0.7 for a metal's p."}, "notes": ["Our DFT code projects the states on free atoms' orbitals, made orthogonal by Löwdin's method, and our own script averages over energy, so counts and shares are approximate.", "A shell's centre is the mean energy of the middle 80% of its filled states, over all its element's atoms, and its marks are the means around their 10% and 90% points. Its count includes its share of the bonds, so a formally empty shell has one too.", "In our tests against measurement (in arXiv:1505.05245 and arXiv:2007.11150), r²SCAN put the d states of Zn and Cd 1.6 to 3.2 eV too high.", "Energies are from the Fermi level, and states are counted down to −12 eV, or −17 for Ba 5p and Zn 3d. A shell may have gaps between its marks, so its centre is a mean and needn't be a level. Weight in a distant band can pull a mark far out, and the centre too.", "Densities of states are of both spins, and are converged to about 5%, except beside narrow peaks and in dips. Those at the Fermi level are averaged over about 0.1 eV, so beside a steep edge they take in its tail.", "The empty d shell of Ba is projected on for the shares, and not for the counts.", "The d shell of Ba is wide enough to take in part of the neighbours' states, so its weight at the Fermi level can be too high.", "These states are calculated without spin–orbit coupling, which would split Ba 5p."], "caution": "Some of these results are doubtful; see the notes after them.", "structure": {"cell": {"a": 5.74, "c": 4.428}, "sites": [["Ba", "1a", 0, 0, 0], ["Ag", "2c", "1/3", "2/3", 0], ["Zn", "3g", 0.5, 0, 0.5]], "relaxed_in": "r²SCAN", "starting_structure": "a calculated one from the Alexandria database"}, "values": {"filled_shells": {"Ba 5p": {"electrons_per_atom": 6.0, "centre_eV": -13.67, "lower_mark_eV": -13.8, "upper_mark_eV": -13.2}, "Ag 4d": {"electrons_per_atom": 9.9, "centre_eV": -5.15, "lower_mark_eV": -6.0, "upper_mark_eV": -4.5}, "Zn 3d": {"electrons_per_atom": 10.0, "centre_eV": -7.47, "lower_mark_eV": -7.8, "upper_mark_eV": -7.1}}, "states_at_the_fermi_level_per_eV_per_atom": 0.48, "mean_states_per_eV_per_atom_in_ranges_from_the_fermi_level": {"−1.5 to 0 eV": 0.37, "−0.3 to 0 eV": 0.44, "0 to 0.3 eV": 0.56, "0 to 1.5 eV": 0.4}, "shares_at_the_fermi_level_percent": {"Ba 5d": 40, "Ag 4d": 3, "Zn 3d": 1, "the rest": 56}, "states_at_the_fermi_level_per_eV_per_atom_of_its_element": {"Ba 5d": 1.16, "Ag 4d": 0.049, "Zn 3d": 0.006}}, "ground_state": {"method": "r²SCAN", "program": "our DFT code", "energy_above_hull_meV_per_atom": 70, "magnetic_order": "none"}, "notes_on_the_results": {"notes": ["Within 1.5 eV of the Fermi level the density of states, per eV and atom and averaged over about 0.1 eV, is highest (0.60) at +0.20 eV. It stays above half of that from −1.18 to +1.23 eV. Within 1.5 eV of the Fermi level it is lowest (0.25) at −1.35 eV.", "The rest of the states lies in shells that aren't named, such as most elements' outer s, or in no orbital, as between the atoms. At the Fermi level it is so large that the named shells are a poor description. Most metals' empty p shells aren't projected on, so their neighbours' counts and shares take in part of that weight.", "The remaining notes are on the crystal's structure and ground state.", "Another structure of this formula, one from Alexandria in space group Cmcm, lies 36 meV per atom below the crystal."]}, "run_times": {"this_property": ["Our DFT code, r²SCAN single point with density of states, 2 runs (6 atoms, 392 k-points, 2,535-point k-mesh for the density of states): 27 to 39 s each on 4 vCPUs (Intel Xeon).", "Of these, the runs added for the analysis of the shells (methods run: r²SCAN) used 2.6 vCPU-minutes.", "Of these, the runs added for the analysis of the Fermi level (methods run: r²SCAN) used 1.8 vCPU-minutes.", "A calculation may also rest on runs that weren't added for it."]}}